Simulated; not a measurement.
{"formula": "Sm3Si2O8Cl", "space_group": "Pnma", "property": "Bader charges", "method": {"name": "r²SCAN, with Bader's analysis of the density", "program": "our DFT code", "known_error": "In our tests on ten compounds of lanthanides with 4f in the core, our DFT code's charge on the lanthanide was 0.03 to 0.08 e higher than VASP's, and no other element's differed by more."}, "notes": ["A Bader charge is not an oxidation state: in a salt it's usually smaller, and in an alloy it also counts how the atoms share the space.", "Our own script averages the atoms' charges, and gives any maximum of the density on a bond between two like atoms of a non-metal or metalloid to those atoms.", "The remaining notes are on the crystal's structure and ground state.", "Sm is calculated as trivalent, with its 4f electrons held in the core, so their moment and levels are left out. Its PAW file is pslibrary's, regenerated with an added f projector that was set by agreement with VASP.", "Sm's empty 4f level may really lie below the conduction band, and narrow the gap.", "The gap in r²SCAN is usually too narrow, unless a real 4f level lies inside it."], "caution": "The crystal's structure or ground state is in some doubt; see the notes after the results.", "structure": {"cell": {"a": 7.027, "b": 18.021, "c": 6.262}, "sites": [["Sm", "4c", 0.1998, 0.25, 0.117], ["Sm", "8d", 0.0185, 0.5912, 0.3735], ["Si", "8d", 0.0275, 0.5999, 0.8783], ["O", "8d", 0.0141, 0.5309, 0.7145], ["O", "8d", 0.039, 0.6745, 0.7232], ["O", "8d", 0.1591, 0.1184, 0.9712], ["O", "8d", 0.1989, 0.5953, 0.0491], ["Cl", "4c", 0.4484, 0.25, 0.7584]], "relaxed_in": "r²SCAN", "starting_structure": "a measured one from the Crystallography Open Database"}, "values": {"mean_charges_e": {"Sm": 2.26, "Si": 3.31, "O": -1.58, "Cl": -0.77}, "mean_basin_volumes_Å3": {"Sm": 15.3, "Si": 2.8, "O": 15.0, "Cl": 26.4}}, "ground_state": {"method": "r²SCAN", "program": "our DFT code", "energy_above_hull_meV_per_atom": 0, "magnetic_order_without_4f_moments": "none"}, "notes_on_the_results": {"notes": ["The remaining notes are on the crystal's structure and ground state.", "Learned potentials relaxed some other structures of this formula and put them higher, and DFT didn't calculate them, so one may still be lower."]}, "run_times": {"this_property": ["Our DFT code, r²SCAN single point with Bader charges (56 atoms, 50 k-points): 54 s on 16 vCPUs (AMD EPYC)."]}}